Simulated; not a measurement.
{"material": "amorphous SiO₂/largely crystalline HfO₂ with an oxide layer of 75% Ti and 25% Ga", "family": "dipole layers between amorphous silica and largely crystalline hafnia", "design": {"dopant": "Ga", "codopant": "Ti", "share": 75}, "added_cations_1e14_per_cm2": {"Ga": 1.81, "Ti": 5.44}, "method": "Learned potentials made this structure. NEP89 quenched the two films, and PET-MAD relaxed them, and then, with every mass set to 25 u, melted the middle of the stack at 5000 K, held it at 3200 K for 4.5 ps, cooled it to 1400 K in 9 ps and then to 100 K, and relaxed it. r²SCAN at 500 eV (PAW, Γ point, dipole correction) then relaxed it for up to 12 steps, towards 0.12 eV/Å. Atoms tagged 0 stayed where the potentials put them, and those tagged 2 moved as one body. The undoped stacks' and crystalline oxides' values were calculated beforehand in the DFT code, with the same PAW files. A threshold shift is the vacuum step of a blank, which is the same stack with a layer of HfO₂, less this stack's.", "check_against_measurements": "This method missed its check: for six elements, differences between mean shifts were 0.32 V off, where 0.25 was allowed and predicting no change gives 0.44. That supports a large change's direction, and not its size. The other quantities are unchecked. No measured shift was compared for Ga. Measured with Ti alone, in other stacks: about +0.25 V for 1 nm of its oxide (Maeng et al., Applied Physics Letters 96, 082905, 2010).", "limits": "There is no silicon channel, gate metal or fixed charge, and the layer was put at the interface by hand. The potentials have no explicit long-range electrostatics. PET-MAD's energies favour large dipoles more than r²SCAN's do, so it probably exaggerates differences between layers. The slab's free faces can set its gap. The melt's height is fixed by an assumed volume for each oxide, which the added thickness mostly repeats.", "note": "This is one small glass. Its step scatters from glass to glass by 0.6 to 1.2 V, depending on the layer, so only the mean of many is a prediction. A state's shares are as the DFT code divides it among the atoms, and another division would give other shares.", "zero_of_the_shifts": "The blank only adds HfO₂ to HfO₂, which should shift nothing, yet its vacuum step lies 0.26 ± 0.05 V from that of the stack with no layer, for an unknown cause. So the zero of these shifts is unsure by about that much, and those from the blank were mostly more negative than the measured ones.", "threshold_shift_of_all_cells_V": {"mean": 0.003, "standard_error": 0.065, "cells": 126, "mean_from_the_stack_with_no_layer": 0.259}, "r2SCAN": {"vacuum_step_hafnia_less_silica_eV": -2.414, "slab_gap_eV": 2.368, "highest_filled_state_shares": {"Si": 0.0, "O": 0.95, "Hf": 0.02, "Ti": 0.0, "Ga": 0.03}, "lowest_empty_state_shares": {"Si": 0.0, "O": 0.19, "Hf": 0.04, "Ti": 0.77, "Ga": 0.0}, "threshold_shift_V": 0.322, "largest_force_left_eV_per_angstrom": 0.455, "dopants": {"Ga": {"effective_coordination_number": 3.83, "oxygen_bond_angstrom": 1.853, "share_of_its_oxygens_on_Si": 0.38, "share_of_its_oxygens_on_Hf": 0.62}, "Ti": {"effective_coordination_number": 4.39, "oxygen_bond_angstrom": 1.867, "share_of_its_oxygens_on_Si": 0.14, "share_of_its_oxygens_on_Hf": 0.67}}, "Si_O_Si_bridges": 43, "oxygens_on_one_Si": 10, "O_O_bonds": 0}, "structure_from_the_learned_potentials": {"cell_angstrom": [10.5, 10.5, 29.0], "elements": "Si O Si Si Si O O O O Si O O Si O O O O O Si O O Si O O Si Si O Si O Si O O O O Si O O Si O Si O O O Si Si O Si Si Si O Si O O O Si O O O O O O O O Si O O O O O Si O O O Hf Hf Hf Hf Hf Hf O Hf O Hf O O O O O Hf Hf O O O O Hf O O O Hf O O O O O Hf O O O O Hf Hf Hf Hf O O O O O O O O Hf O Hf O O O Hf O O O O Hf O O O O Hf O Hf O O Hf O Ti O O O Ti O Ti O Ga O O Ti Ti O O O O O Ti Ga O O O", "tags": "11110110001110111110001100100110001001000111100100111100011001000011011112122121111121212221122221111212121121221211221111211221112211222222122211111111111111111111111", "positions_angstrom": [[8.875, 9.071, 11.766], [6.593, 2.045, 11.753], [6.512, 7.954, 12.211], [2.619, 7.842, 9.517], [8.864, 7.868, 6.466], [0.217, 2.131, 11.952], [1.9, 7.289, 10.876], [5.533, 2.681, 6.803], [7.373, 4.471, 6.163], [2.384, 2.802, 9.019], [4.435, 10.264, 15.431], [9.221, 3.804, 10.441], [4.843, 5.333, 11.931], [10.433, 10.126, 8.694], [3.328, 9.345, 9.667], [10.188, 9.884, 12.237], [9.161, 8.337, 10.332], [3.24, 1.588, 9.789], [7.943, 7.538, 9.581], [9.747, 3.645, 5.514], [7.304, 3.575, 8.607], [9.928, 2.061, 5.894], [5.332, 4.171, 12.915], [1.136, 6.741, 13.401], [4.35, 5.27, 8.923], [6.373, 3.944, 7.314], [5.737, 6.568, 12.416], [0.784, 9.171, 7.682], [3.167, 4.187, 8.804], [1.766, 6.122, 12.039], [0.812, 4.843, 11.659], [6.188, 0.344, 5.784], [8.029, 0.079, 7.63], [1.421, 7.861, 8.367], [0.185, 3.477, 11.054], [2.064, 2.247, 7.555], [4.922, 0.519, 8.137], [7.043, 0.822, 10.818], [10.311, 8.581, 6.545], [8.949, 4.845, 6.296], [3.718, 6.763, 9.002], [3.85, 0.559, 17.945], [8.103, 7.935, 12.669], [8.521, 4.518, 9.182], [4.196, 0.262, 9.55], [1.906, 10.106, 6.999], [2.13, 1.106, 6.422], [10.438, 0.86, 12.95], [5.07, 1.144, 6.637], [5.334, 5.141, 7.654], [4.764, 8.805, 14.664], [5.688, 8.902, 13.301], [3.31, 8.322, 14.178], [7.981, 5.932, 9.739], [7.746, 10.481, 6.024], [3.649, 1.097, 5.838], [9.071, 6.394, 5.791], [5.088, 5.001, 10.351], [5.553, 0.207, 10.436], [9.815, 1.931, 7.523], [0.899, 1.515, 5.423], [3.697, 2.004, 13.448], [9.45, 4.824, 7.853], [9.256, 0.728, 8.462], [8.181, 7.773, 7.951], [7.981, 8.925, 5.584], [3.269, 5.564, 12.207], [8.353, 1.116, 9.802], [8.751, 1.072, 5.307], [3.219, 0.108, 16.434], [6.628, 8.004, 10.495], [1.022, 3.07, 9.75], [3.789, 3.296, 18.055], [7.139, 9.128, 23.264], [5.587, 7.514, 17.897], [8.889, 6.544, 22.165], [5.386, 1.293, 22.162], [1.967, 2.342, 18.267], [5.386, 6.542, 22.166], [7.378, 6.041, 17.958], [7.144, 4.859, 19.613], [9.06, 3.791, 19.32], [0.836, 4.863, 15.716], [5.468, 6.264, 19.963], [1.885, 10.423, 23.634], [0.825, 3.96, 17.556], [0.142, 5.136, 21.686], [2.058, 6.288, 19.713], [0.138, 9.131, 23.265], [1.886, 6.543, 22.17], [0.134, 10.385, 21.681], [2.067, 1.018, 19.94], [2.888, 4.652, 15.421], [3.635, 10.38, 21.679], [0.138, 3.879, 23.267], [7.138, 2.406, 21.875], [1.885, 2.729, 23.69], [3.695, 8.24, 18.366], [1.406, 8.238, 14.73], [8.806, 1.014, 20.034], [8.769, 6.295, 20.091], [8.889, 7.98, 23.692], [6.924, 3.457, 18.051], [5.386, 10.421, 23.635], [3.674, 9.876, 19.633], [0.138, 7.661, 21.875], [9.037, 0.588, 16.619], [5.398, 3.678, 20.0], [8.885, 10.422, 23.639], [1.651, 7.764, 18.067], [8.888, 1.293, 22.164], [3.638, 9.129, 23.263], [0.074, 10.281, 19.561], [1.887, 7.983, 23.693], [10.306, 8.872, 18.026], [6.196, 4.961, 15.595], [7.139, 10.379, 21.679], [3.636, 7.655, 21.877], [5.288, 0.917, 20.116], [1.749, 9.075, 19.698], [6.352, 2.08, 14.687], [8.702, 2.068, 18.082], [0.137, 2.413, 21.872], [5.397, 2.212, 18.589], [8.694, 9.007, 19.864], [7.138, 7.656, 21.876], [8.884, 5.171, 23.636], [3.753, 4.922, 19.5], [9.279, 5.394, 15.797], [4.406, 5.807, 17.712], [5.387, 2.729, 23.689], [3.634, 5.128, 21.683], [0.274, 4.895, 19.48], [1.946, 3.737, 19.797], [7.135, 5.13, 21.681], [3.636, 2.406, 21.875], [5.385, 5.17, 23.639], [3.636, 3.878, 23.266], [8.889, 2.73, 23.692], [1.884, 1.295, 22.161], [2.46, 1.547, 16.209], [5.388, 7.98, 23.69], [7.138, 3.877, 23.264], [1.887, 5.172, 23.646], [7.761, 4.699, 16.422], [5.768, 9.024, 19.421], [1.526, 6.884, 16.193], [10.446, 6.459, 18.252], [8.692, 9.359, 16.144], [10.004, 8.729, 15.126], [7.962, 1.334, 15.083], [7.66, 8.409, 17.496], [2.145, 2.096, 14.385], [7.461, 10.028, 15.067], [0.832, 3.337, 14.549], [7.184, 10.159, 19.729], [8.909, 7.539, 18.627], [0.156, 1.394, 18.332], [1.218, 0.544, 13.878], [9.095, 1.329, 13.723], [2.128, 9.409, 16.558], [8.453, 2.93, 16.218], [5.416, 2.414, 13.166], [4.451, 5.15, 15.97], [5.305, 7.857, 15.919], [6.999, 0.861, 18.251], [7.671, 10.154, 11.732]]}, "structure_after_r2SCAN": {"cell_angstrom": [10.5, 10.5, 29.0], "elements": "Si O Si Si Si O O O O Si O O Si O O O O O Si O O Si O O Si Si O Si O Si O O O O Si O O Si O Si O O O Si Si O Si Si Si O Si O O O Si O O O O O O O O Si O O O O O Si O O O Hf Hf Hf Hf Hf Hf O Hf O Hf O O O O O Hf Hf O O O O Hf O O O Hf O O O O O Hf O O O O Hf Hf Hf Hf O O O O O O O O Hf O Hf O O O Hf O O O O Hf O O O O Hf O Hf O O Hf O Ti O O O Ti O Ti O Ga O O Ti Ti O O O O O Ti Ga O O O", "tags": "11110110001110111110001100100110001001000111100100111100011001000011011112122121111121212221122221111212121121221211221111211221112211222222122211111111111111111111111", "positions_angstrom": [[9.022, 9.035, 11.666], [6.817, 2.021, 11.826], [6.663, 7.92, 12.079], [2.643, 7.874, 9.495], [8.864, 7.868, 6.466], [0.486, 2.172, 11.862], [1.948, 7.374, 10.894], [5.533, 2.681, 6.803], [7.373, 4.471, 6.163], [2.384, 2.802, 9.019], [4.827, 10.286, 15.152], [9.236, 3.778, 10.457], [4.919, 5.337, 11.861], [10.433, 10.126, 8.694], [3.37, 9.365, 9.664], [10.353, 9.881, 12.068], [9.286, 8.263, 10.257], [3.237, 1.601, 9.806], [8.032, 7.492, 9.541], [9.747, 3.645, 5.514], [7.304, 3.575, 8.607], [9.928, 2.061, 5.894], [5.431, 4.197, 12.854], [1.358, 6.707, 13.43], [4.35, 5.27, 8.923], [6.373, 3.944, 7.314], [5.778, 6.604, 12.356], [0.784, 9.171, 7.682], [3.167, 4.187, 8.804], [1.856, 6.146, 11.973], [0.842, 4.93, 11.57], [6.188, 0.344, 5.784], [8.029, 0.079, 7.63], [1.421, 7.861, 8.367], [0.242, 3.534, 10.999], [2.064, 2.247, 7.555], [4.922, 0.519, 8.137], [7.129, 0.816, 10.807], [10.311, 8.581, 6.545], [8.949, 4.845, 6.296], [3.718, 6.763, 9.002], [4.402, 0.756, 17.582], [8.25, 7.882, 12.56], [8.54, 4.487, 9.181], [4.227, 0.294, 9.564], [1.906, 10.106, 6.999], [2.13, 1.106, 6.422], [10.619, 0.857, 12.762], [5.07, 1.144, 6.637], [5.334, 5.141, 7.654], [4.97, 8.851, 14.362], [5.921, 8.992, 13.06], [3.517, 8.478, 13.821], [8.029, 5.901, 9.76], [7.746, 10.481, 6.024], [3.649, 1.097, 5.838], [9.071, 6.394, 5.791], [5.176, 4.999, 10.297], [5.603, 0.298, 10.445], [9.815, 1.931, 7.523], [0.899, 1.515, 5.423], [3.951, 1.87, 13.22], [9.45, 4.824, 7.853], [9.256, 0.728, 8.462], [8.181, 7.773, 7.951], [7.981, 8.925, 5.584], [3.335, 5.524, 12.068], [8.395, 1.174, 9.784], [8.751, 1.072, 5.307], [3.674, 0.295, 16.151], [6.718, 8.005, 10.406], [0.997, 3.146, 9.654], [4.284, 3.485, 17.742], [7.685, 9.383, 22.894], [6.058, 7.695, 17.789], [9.435, 6.799, 21.795], [5.932, 1.547, 21.793], [2.436, 2.651, 17.864], [5.933, 6.796, 21.796], [7.938, 6.284, 17.618], [7.711, 5.074, 19.239], [9.6, 4.021, 18.969], [1.451, 5.195, 15.234], [6.034, 6.565, 19.581], [2.432, 10.678, 23.264], [1.374, 4.279, 17.211], [0.688, 5.39, 21.316], [2.586, 6.533, 19.387], [0.684, 9.385, 22.895], [2.433, 6.797, 21.8], [0.68, 10.639, 21.311], [2.555, 1.279, 19.557], [3.445, 5.108, 15.146], [4.182, 10.634, 21.309], [0.684, 4.133, 22.897], [7.685, 2.66, 21.505], [2.431, 2.984, 23.32], [4.207, 8.497, 18.028], [1.665, 8.528, 14.517], [9.346, 1.247, 19.652], [9.297, 6.528, 19.748], [9.435, 8.234, 23.322], [7.482, 3.691, 17.694], [5.933, 10.675, 23.265], [4.196, 10.152, 19.291], [0.685, 7.916, 21.505], [9.461, 0.772, 16.245], [5.942, 3.952, 19.615], [9.432, 10.676, 23.269], [2.141, 8.004, 17.802], [9.435, 1.548, 21.794], [4.184, 9.383, 22.893], [0.636, 10.57, 19.197], [2.433, 8.237, 23.323], [10.785, 9.132, 17.74], [6.781, 5.319, 15.221], [7.686, 10.633, 21.309], [4.183, 7.909, 21.507], [5.814, 1.212, 19.74], [2.281, 9.336, 19.391], [6.534, 2.225, 14.735], [9.228, 2.312, 17.695], [0.683, 2.667, 21.502], [5.928, 2.472, 18.188], [9.2, 9.23, 19.58], [7.684, 7.91, 21.506], [9.43, 5.425, 23.266], [4.261, 5.109, 19.129], [9.833, 5.609, 15.476], [4.95, 6.002, 17.406], [5.934, 2.983, 23.319], [4.18, 5.382, 21.313], [0.808, 5.137, 19.111], [2.462, 3.979, 19.465], [7.681, 5.384, 21.311], [4.183, 2.66, 21.506], [5.932, 5.425, 23.269], [4.182, 4.132, 22.896], [9.435, 2.984, 23.322], [2.431, 1.549, 21.791], [2.93, 1.73, 15.886], [5.934, 8.234, 23.32], [7.684, 4.131, 22.894], [2.433, 5.426, 23.276], [8.299, 4.955, 16.047], [6.22, 9.274, 19.222], [1.965, 7.204, 15.955], [10.946, 6.739, 17.962], [8.97, 9.561, 15.874], [10.194, 8.782, 14.854], [8.222, 1.532, 14.868], [8.006, 8.711, 17.329], [2.383, 2.096, 14.09], [7.691, 10.214, 14.865], [1.351, 3.546, 14.245], [7.712, 10.377, 19.356], [9.413, 7.789, 18.336], [0.664, 1.635, 17.905], [1.37, 0.527, 13.752], [9.245, 1.382, 13.42], [2.516, 9.662, 16.278], [8.917, 3.116, 15.823], [5.619, 2.454, 13.153], [5.034, 5.842, 15.476], [5.48, 7.766, 15.532], [7.527, 1.09, 17.894], [7.815, 10.103, 11.609]]}, "run_times": ["melt and quench of 2 cells with the learned potential PET-MAD, 64 runs (167 atoms): 2,525 to 5,817 s each on 4 vCPUs (AMD EPYC, Intel Xeon).", "r²SCAN relaxation, 128 runs (167 atoms): 104 to 1,191 s each on 16 vCPUs (AMD EPYC, Intel Xeon).", "HSE06 single point, 4 runs (167 atoms): 773 to 1,158 s each on 16 vCPUs (Intel Xeon)."]}